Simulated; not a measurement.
{"series": "Zr(CH3NCH2)* → Zr* + CH3NCH2*, on the clean faces of conductors", "what_changes": "the face", "about": "These values are gathered from the members' own records, and the series may have further members that aren't given here. A pair of members is compared in the methods that have both. The methods disagree on it if two put it in opposite orders, each by more than any stated margin, and it's otherwise too close to tell if one is within that margin. Signs are counted likewise. A percentage is null where the mean size is within the margin. Agreement between methods doesn't show that they're right.", "quantities": [{"quantity": "the reaction's energy, in eV", "methods_and_checks": ["Plane-wave PAW DFT. rev-vdW-DF2 made the structures and vibrations, from starts that learned potentials proposed, and r²SCAN+rVV10, optB88-vdW and RPBE are single points on those structures. optB88-vdW is close kin to rev-vdW-DF2, so their agreement shows little, and RPBE has no dispersion, so it binds large fragments too weakly. A star marks what is adsorbed. Each fragment is alone in its cell on a clean face, where a film that grows is crowded and rough. Energies are electronic, with no zero-point energy unless they say so. Against 9 binding energies of H, O and small molecules on Ru, Rh and Ir, derived from measurements, the mean absolute error was 0.33 eV (29% of the mean size) in rev-vdW-DF2, 0.49 (43%) in r²SCAN+rVV10, 0.33 (29%) in optB88-vdW and 0.29 (25%) in RPBE. In rev-vdW-DF2, all of them were too strong. RPBE's error is mostly that of NH₃ and two alkanes, which it binds too weakly or not at all. In rev-vdW-DF2, 7 differences between them of over 0.2 eV (0.61 on average) were 25% off, and 100% had the right sign. So rev-vdW-DF2 missed our pass mark (0.2 eV and 25%, with differences under 50% off and 85% right in sign). Trends between faces are barely tested. No measured case had a halogen, a precursor or a large ligand, or was on Mo or a compound. In all 26 whole reactions that were checked against tabulated enthalpies (of metal halides, carbonyls and RuO₄), all four methods put the way from the gaseous precursor to the film too far uphill, by a mean 1.6 to 1.9 eV a molecule (47% to 57% of the mean size). Their spread doesn't show this error, and how it's shared among the steps is unknown."], "members": [{"member": "D0₂₃-ZrAl₃(110)", "rev-vdW-DF2": 0.71, "r²SCAN+rVV10": 0.77, "optB88-vdW": 0.65, "RPBE": 0.8}, {"member": "ZrSi₂(021)", "rev-vdW-DF2": 0.13, "r²SCAN+rVV10": 0.07, "optB88-vdW": 0.17, "RPBE": 0.52}], "agreement": {"margin": 0.05, "all methods but RPBE": {"on_each_member's_sign": {"agree": 2, "disagree": 0}, "on_each_pair's_order": {"agree": 1, "disagree": 0}}, "all methods": {"on_each_member's_sign": {"agree": 2, "disagree": 0}, "on_each_pair's_order": {"agree": 1, "disagree": 0}}, "r²SCAN+rVV10 against rev-vdW-DF2": {"on_each_member's_sign": {"agree": 2, "disagree": 0}, "on_each_pair's_order": {"agree": 1, "disagree": 0}, "mean_difference": 0.0, "mean_absolute_difference_as_percent_of_the_mean_size": 14.3, "mean_absolute_difference_in_changes_between_members_as_percent_of_their_mean_size": 20.7}, "optB88-vdW against rev-vdW-DF2": {"on_each_member's_sign": {"agree": 2, "disagree": 0}, "on_each_pair's_order": {"agree": 1, "disagree": 0}, "mean_difference": -0.01, "mean_absolute_difference_as_percent_of_the_mean_size": 11.9, "mean_absolute_difference_in_changes_between_members_as_percent_of_their_mean_size": 17.2}, "RPBE against rev-vdW-DF2": {"on_each_member's_sign": {"agree": 2, "disagree": 0}, "on_each_pair's_order": {"agree": 1, "disagree": 0}, "mean_difference": 0.24, "mean_absolute_difference_as_percent_of_the_mean_size": 57.1, "mean_absolute_difference_in_changes_between_members_as_percent_of_their_mean_size": 51.7}}}, {"quantity": "the barrier, as the rise from the reactants to the highest of them, the top and the products, in eV", "methods_and_checks": ["Plane-wave PAW DFT. rev-vdW-DF2 made the structures and vibrations, from starts that learned potentials proposed, and r²SCAN+rVV10, optB88-vdW and RPBE are single points on those structures. optB88-vdW is close kin to rev-vdW-DF2, so their agreement shows little, and RPBE has no dispersion, so it binds large fragments too weakly. A star marks what is adsorbed. Each fragment is alone in its cell on a clean face, where a film that grows is crowded and rough. Energies are electronic, with no zero-point energy unless they say so. Against 15 barriers of small molecules on Ru, Rh, Ir and NiAl, derived from measurements (three are those of functionals that match molecular beams, one of them RPBE), the mean absolute error was 0.41 eV (46% of the mean size) in rev-vdW-DF2, 0.50 (55%) in r²SCAN+rVV10, 0.35 (39%) in optB88-vdW and 0.16 (18%) in RPBE. On average rev-vdW-DF2 put the 7 from the gas 0.56 eV (77%) too low, the 5 splittings on the surface 0.29 eV (31%) too low and the 3 recombinations 0.28 eV (22%) too high. In rev-vdW-DF2, 29 differences between them of over 0.2 eV (0.87 on average) were 58% off, and 86% had the right sign. So rev-vdW-DF2 missed our pass mark (0.2 eV and 25%, with differences under 50% off and 85% right in sign). RPBE met it. Trends between faces are barely tested. No measured case had a halogen, a precursor or a large ligand, or was on Mo or a silicide. In all 26 whole reactions that were checked against tabulated enthalpies (of metal halides, carbonyls and RuO₄), all four methods put the way from the gaseous precursor to the film too far uphill, by a mean 1.6 to 1.9 eV a molecule (47% to 57% of the mean size). Their spread doesn't show this error, and how it's shared among the steps is unknown."], "members": [{"member": "D0₂₃-ZrAl₃(110)", "rev-vdW-DF2": 1.23, "r²SCAN+rVV10": 1.34, "optB88-vdW": 1.14, "RPBE": 1.11}, {"member": "ZrSi₂(021)", "rev-vdW-DF2": 1.11, "r²SCAN+rVV10": 1.18, "optB88-vdW": 1.14, "RPBE": 1.52}], "agreement": {"margin": 0.05, "all methods but RPBE": {"on_each_member's_sign": {"agree": 2, "disagree": 0}, "on_each_pair's_order": {"agree": 0, "disagree": 0, "too_close_to_tell": 1}}, "all methods": {"on_each_member's_sign": {"agree": 2, "disagree": 0}, "on_each_pair's_order": {"agree": 0, "disagree": 1}}, "r²SCAN+rVV10 against rev-vdW-DF2": {"on_each_member's_sign": {"agree": 2, "disagree": 0}, "on_each_pair's_order": {"agree": 1, "disagree": 0}, "mean_difference": 0.09, "mean_absolute_difference_as_percent_of_the_mean_size": 7.7, "mean_absolute_difference_in_changes_between_members_as_percent_of_their_mean_size": 33.3}, "optB88-vdW against rev-vdW-DF2": {"on_each_member's_sign": {"agree": 2, "disagree": 0}, "on_each_pair's_order": {"agree": 0, "disagree": 0, "too_close_to_tell": 1}, "mean_difference": -0.03, "mean_absolute_difference_as_percent_of_the_mean_size": 5.1, "mean_absolute_difference_in_changes_between_members_as_percent_of_their_mean_size": 100.0}, "RPBE against rev-vdW-DF2": {"on_each_member's_sign": {"agree": 2, "disagree": 0}, "on_each_pair's_order": {"agree": 0, "disagree": 1}, "mean_difference": 0.145, "mean_absolute_difference_as_percent_of_the_mean_size": 22.6, "mean_absolute_difference_in_changes_between_members_as_percent_of_their_mean_size": 441.7}}}]}